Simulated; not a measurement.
{"formula": "Cd4ZnSe5", "space_group": "R3m", "property": "point defect", "of": {"defect": "Cd on Zn's site"}, "method": {"name": "HSE06 supercell at one k-point, with the atoms held where r²SCAN+rVV10 left them after a search in PBEsol, and corrected for its size", "program": "VASP 6.6.1, with our DFT code for the band gap and the permittivities, and pydefect 0.10.1 for the correction"}, "notes": ["Charges from +2 to −2 were calculated, in a supercell of 70 atoms whose images lie 11.2 Å apart. There, at one mean-value k-point, away from Γ, VASP relaxed 17 defect structures with PBEsol, and then, with r²SCAN+rVV10, the best at each charge that the defect held. A relaxation stops, often at its first step in the second functional, once it is predicted to gain under 4 meV more in the first or 8 meV in the second, and that gain is counted. One that runs out of steps may have up to 50 meV left. The size correction (after Kumagai and Oba) uses a static permittivity of 9.7 to 10.1 by axis.", "VASP then ran HSE06 on one of the defect's structures and on the perfect cell, with the atoms held. Those are the states that were stable in r²SCAN or might become so, and the hybrid hasn't tested any other charge. The valence-band top is the perfect cell's highest level, moved by r²SCAN's step from its k-point to the true top, and the gap of 1.6 eV is HSE06's by our DFT code.", "An electron that might trap itself beside it wasn't sought. Only the nearest neighbours are listed, so longer bonds may be left out."], "caution": "The crystal's structure or ground state is in some doubt; see the notes after the results.", "values": {"host_band_gap_eV": 1.57, "stable_charges": [0], "transition_levels": []}, "structure": {"cell": {"a": 4.24, "c": 52.336}, "sites": [["Cd", "3a", 0, 0, 0], ["Cd", "3a", 0, 0, 0.1965], ["Cd", "3a", 0, 0, 0.4018], ["Cd", "3a", 0, 0, 0.5983], ["Zn", "3a", 0, 0, 0.7986], ["Se", "3a", 0, 0, 0.0503], ["Se", "3a", 0, 0, 0.2468], ["Se", "3a", 0, 0, 0.4523], ["Se", "3a", 0, 0, 0.6485], ["Se", "3a", 0, 0, 0.8452]], "relaxed_in": "r²SCAN+rVV10", "starting_structure": "a calculated one from the Alexandria database"}, "ground_state": {"method": "r²SCAN+rVV10", "program": "our DFT code", "energy_above_hull_meV_per_atom": 18, "magnetic_order": "none"}, "notes_on_the_results": {"notes": ["The defect is neutral at every Fermi level, with no level found in the gap. No positive state was found to be stable in the gap. No negative state was found to be stable in the gap.", "Counting from the valence-band top, the study from r²SCAN+rVV10's energies, in the same gap, has no level in the gap.", "At a charge of 0, it has 4 Se at 2.61 to 2.69 Å, where Zn had 4 Se at 2.44 to 2.54 Å.", "The remaining notes are on the crystal's structure and ground state.", "At its size, the gap in r²SCAN+rVV10 is typically 20 to 40% too narrow, by our tests, and can be under half the real one."], "on_the_method": {"known_error": "This sort of defect wasn't checked systematically, but donors' levels deeper than 0.1 eV were 0.3 eV from measured ones on average, and anion vacancies' 0.5 eV."}}, "run_times": {"this_property": ["Our DFT code, r²SCAN single point, 2 runs (10 atoms): 15 s (49 k-points) and 31 s (169 k-points) on 4 vCPUs (AMD EPYC).", "Our DFT code, r²SCAN single point with band energies, 2 runs (10 atoms, 49 k-points): 15 s (bands at 3 k-points) and 25 s (bands at 28 k-points) on 4 vCPUs (AMD EPYC).", "Our DFT code, HSE06 single point (10 atoms, 64 k-points): 83 s on 16 vCPUs (Intel Xeon).", "Our DFT code, r²SCAN single point with band energies (10 atoms, 100 k-points, bands at 4 k-points): 15 s on 4 vCPUs (Intel Xeon 6975P-C).", "Our DFT code, r²SCAN DFPT Γ-point phonons, permittivity and Born charges with their ground state (10 atoms, 100 k-points, 200-point k-mesh for the density and further k-points of its own for the field's response): 6.9 min on 4 vCPUs (Intel Xeon Platinum 8488C).", "pydefect, finite-size charge corrections, 15 runs: 2 s each on 4 vCPUs (AMD EPYC), summing to 30 s.", "Its runs, timed or not, include those on the perfect crystal, and the semilocal search for the defect's structures."]}}